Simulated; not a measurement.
{"formula": "Mo2RuSi", "space_group": "Immm", "property": "orbital make-up of the electronic states", "method": {"name": "r²SCAN, with Löwdin's projections of the states", "program": "our DFT code", "known_error": "In our tests on 61 crystals, our DFT code and VASP agreed within 0.05 eV on a centre and 1 point on a share nine times in ten, but another choice of orbitals often changes a share by 10 to 60% of itself, and typically moves a centre by 0.1 eV, or by 0.3 for an early metal's d and 0.7 for a metal's p."}, "notes": ["Our DFT code projects the states on free atoms' orbitals, made orthogonal by Löwdin's method, and our own script averages over energy, so counts and shares are approximate.", "A shell's centre is the mean energy of the middle 80% of its filled states, over all its element's atoms, and its marks are the means around their 10% and 90% points. Its count includes its share of the bonds, so a formally empty shell has one too.", "Energies are from the Fermi level, and states are counted down to −12 eV, or −17 for Mo 4d and Si 3p. A shell may have gaps between its marks, so its centre is a mean and needn't be a level. Weight in a distant band can pull a mark far out, and the centre too.", "Densities of states are of both spins, and are converged to about 5%, except beside narrow peaks and in dips. Those at the Fermi level are averaged over about 0.1 eV, so beside a steep edge they take in its tail.", "The rest of the states lies in shells that aren't named, such as most elements' outer s, or in no orbital, as between the atoms. Most metals' empty p shells aren't projected on, so their neighbours' counts and shares take in part of that weight."], "values": {"filled_shells": {"Mo 4d": {"electrons_per_atom": 5.3, "centre_eV": -3.23, "lower_mark_eV": -5.8, "upper_mark_eV": -0.9}, "Ru 4d": {"electrons_per_atom": 7.4, "centre_eV": -3.26, "lower_mark_eV": -5.6, "upper_mark_eV": -1.2}, "Si 3p": {"electrons_per_atom": 2.7, "centre_eV": -4.67, "lower_mark_eV": -6.7, "upper_mark_eV": -1.9}}, "states_at_the_fermi_level_per_eV_per_atom": 0.52, "mean_states_per_eV_per_atom_in_ranges_from_the_fermi_level": {"−1.5 to 0 eV": 0.54, "−0.3 to 0 eV": 0.53, "0 to 0.3 eV": 0.5, "0 to 1.5 eV": 0.69}, "shares_at_the_fermi_level_percent": {"Mo 4d": 59, "Ru 4d": 26, "Si 3p": 5, "the rest": 10}, "states_at_the_fermi_level_per_eV_per_atom_of_its_element": {"Mo 4d": 0.61, "Ru 4d": 0.54, "Si 3p": 0.11}}, "structure": {"cell": {"a": 3.113, "b": 4.148, "c": 8.695}, "sites": [["Mo", "4i", 0, 0, 0.2556], ["Ru", "2b", 0, 0.5, 0.5], ["Si", "2d", 0.5, 0, 0.5]], "relaxed_in": "r²SCAN", "starting_structure": "a calculated one from the Alexandria database"}, "ground_state": {"method": "r²SCAN", "program": "our DFT code", "energy_above_hull_meV_per_atom": 90, "magnetic_order": "none"}, "notes_on_the_results": {"notes": ["Within 1.5 eV of the Fermi level the density of states, per eV and atom and averaged over about 0.1 eV, is highest (1.09) at the upper end of that range. Within 1.5 eV of the Fermi level it is lowest (0.42) at −0.90 eV."]}, "run_times": {"this_property": ["Our DFT code, r²SCAN single point with density of states (4 atoms, 12×12×12 k-mesh, 22×22×22 k-mesh for the density of states): 9 s on 16 vCPUs (AMD EPYC)."]}}